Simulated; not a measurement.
{"formula": "C16H16N4OS", "space_group": "P-1", "property": "band gap", "method": {"name": "HSE06, without phonons or spin–orbit coupling, but for the values that name the coupling", "program": "dft", "known_error": ""}, "notes": ["Coordinates of k are in the reciprocal axes of the conventional cell."], "values": {"band_gap_eV": 3.18, "gap_type": "indirect", "valence_top_at": "zone-boundary point k = (0, 0.5, 0)", "conduction_bottom_at": "zone-boundary point k = (0.5, −0.5, 0)", "least_direct_gap_eV": 3.22, "least_direct_gap_at": "zone-boundary point k = (0.5, −0.5, 0)", "band_gap_with_spin_orbit_eV": 3.18}, "structure": {"cell": {"a": 6.243, "b": 9.764, "c": 13.041, "alpha": 107.53, "beta": 98.83, "gamma": 94.96}, "sites": [["C", "2i", 0.0054, 0.1524, 0.1554], ["C", "2i", 0.0698, 0.0486, 0.7354], ["C", "2i", 0.1018, 0.8575, 0.4162], ["C", "2i", 0.1018, 0.9464, 0.2076], ["C", "2i", 0.1007, 0.1527, 0.672], ["C", "2i", 0.1413, 0.0455, 0.1527], ["C", "2i", 0.1699, 0.8434, 0.789], ["C", "2i", 0.1856, 0.7166, 0.3704], ["C", "2i", 0.2067, 0.9428, 0.7349], ["C", "2i", 0.2162, 0.2631, 0.0563], ["C", "2i", 0.2183, 0.378, 0.4936], ["C", "2i", 0.2803, 0.3805, 0.8275], ["C", "2i", 0.3288, 0.474, 0.5937], ["C", "2i", 0.3121, 0.2572, 0.444], ["C", "2i", 0.3911, 0.6795, 0.4158], ["C", "2i", 0.4724, 0.5544, 0.3602], ["H", "2i", 0.0601, 0.8652, 0.496], ["H", "2i", 0.0624, 0.3952, 0.4535], ["H", "2i", 0.1143, 0.5555, 0.8625], ["H", "2i", 0.2101, 0.8649, 0.206], ["H", "2i", 0.2066, 0.1667, -0.0145], ["H", "2i", 0.225, 0.9503, 0.4285], ["H", "2i", 0.2122, 0.3587, 0.0301], ["H", "2i", 0.25, 0.1389, 0.6383], ["H", "2i", 0.2757, 0.7611, 0.79], ["H", "2i", 0.2766, 0.0385, 0.1093], ["H", "2i", 0.2608, 0.5693, 0.6353], ["H", "2i", 0.2305, 0.1811, 0.3655], ["H", "2i", 0.3423, 0.9378, 0.6913], ["H", "2i", 0.3552, 0.5687, 0.9548], ["H", "2i", 0.3684, 0.2759, 0.1146], ["H", "2i", 0.3796, 0.4841, 0.2821], ["O", "2i", 0.0309, 0.2565, 0.1074], ["N", "2i", 0.0583, 0.6283, 0.2841], ["N", "2i", 0.1169, 0.3062, 0.7422], ["N", "2i", 0.2552, 0.5165, 0.8811], ["N", "2i", 0.4975, 0.7732, 0.5123], ["S", "2i", 0.5028, 0.3045, 0.8591]], "relaxed_in": "r²SCAN+rVV10", "starting_structure": "a measured one from the Crystallography Open Database"}, "ground_state": {"method": "r²SCAN+rVV10", "program": "dft", "energy_above_hull_meV_per_atom": 226, "band_gap_eV": 2.41, "magnetic_order": "none"}, "notes_on_the_results": {"notes": ["Spin–orbit coupling doesn't change the gap in r²SCAN on this structure, and so is taken not to change HSE06's.", "The remaining notes are on the crystal's structure and ground state.", "Its volume ends 6% smaller than in the measured structure from which it began. The calculation leaves out thermal and zero-point expansion."]}, "run_times": {"this_property": ["HSE06 single point with band energies (76 atoms, 12 k-points, bands at 6 k-points): 77 s on 32 vCPUs (Intel Xeon).", "r²SCAN single point, 2 runs (76 atoms): 12 s (16 k-points) and 43 s (72 k-points) on 16 vCPUs (Intel Xeon).", "r²SCAN single point with band energies, 3 runs (76 atoms, 16 k-points): from 22 s (bands at 67 k-points) to 61 s (bands at 89 k-points) on 16 vCPUs (Intel Xeon), summing to 2.1 min.", "r²SCAN+SOC single point with band energies (76 atoms, 16 k-points, with a search for the band edges over many further k-points): 45 s on 16 vCPUs (Intel Xeon).", "Together these used 1.7 vCPU-hours.", "Of these, the runs added for a study of the band edges with spin–orbit coupling (methods run: r²SCAN, r²SCAN+SOC) used 60 vCPU-minutes.", "A calculation may also rest on runs that weren't added for it."]}}